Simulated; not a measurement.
{"material": "amorphous SiO₂/largely crystalline HfO₂ with an oxide layer of 50% Sc and 50% V", "family": "dipole layers between amorphous silica and largely crystalline hafnia", "design": {"dopant": "Sc", "codopant": "V", "share": 50}, "added_cations_1e14_per_cm2": {"Sc": 3.63, "V": 3.63}, "method": "Learned potentials made this structure. NEP89 quenched the two films, and PET-MAD relaxed them, and then, with every mass set to 25 u, melted the middle of the stack at 5000 K, held it at 3200 K for 4.5 ps, cooled it to 1400 K in 9 ps and then to 100 K, and relaxed it. r²SCAN at 500 eV (PAW, Γ point, dipole correction) then relaxed it for up to 12 steps, towards 0.12 eV/Å. Atoms tagged 0 stayed where the potentials put them, and those tagged 2 moved as one body. The undoped stacks' and crystalline oxides' values were calculated beforehand in the DFT code, with the same PAW files. A threshold shift is the vacuum step of a blank, which is the same stack with a layer of HfO₂, less this stack's.", "check_against_measurements": "This method missed its check: for six elements, differences between mean shifts were 0.32 V off, where 0.25 was allowed and predicting no change gives 0.44. That supports a large change's direction, and not its size. The other quantities are unchecked. Measured with Sc alone, in other stacks: −0.05 V for a whole film of its oxide, with fixed charge taken out (Adachi et al., ECS Transactions 11(4), 157, 2007). No measured shift was compared for V.", "limits": "There is no silicon channel, gate metal or fixed charge, and the layer was put at the interface by hand. The potentials have no explicit long-range electrostatics. PET-MAD's energies favour large dipoles more than r²SCAN's do, so it probably exaggerates differences between layers. The slab's free faces can set its gap. The melt's height is fixed by an assumed volume for each oxide, which the added thickness mostly repeats.", "note": "This is one small glass. Its step scatters from glass to glass by 0.6 to 1.2 V, depending on the layer, so only the mean of many is a prediction. A state's shares are as the DFT code divides it among the atoms, and another division would give other shares.", "zero_of_the_shifts": "The blank only adds HfO₂ to HfO₂, which should shift nothing, yet its vacuum step lies 0.26 ± 0.05 V from that of the stack with no layer, for an unknown cause. So the zero of these shifts is unsure by about that much, and those from the blank were mostly more negative than the measured ones. This layer's mean shift is negative from the blank and positive from the stack with no layer, so the calculation doesn't show which way it moves a threshold.", "threshold_shift_of_all_cells_V": {"mean": -0.174, "standard_error": 0.071, "cells": 126, "mean_from_the_stack_with_no_layer": 0.092}, "r2SCAN": {"vacuum_step_hafnia_less_silica_eV": -1.179, "slab_gap_eV": 2.107, "highest_filled_state_shares": {"O": 0.95, "Si": 0.0, "Hf": 0.05, "V": 0.0, "Sc": 0.0}, "lowest_empty_state_shares": {"O": 0.24, "Si": 0.0, "Hf": 0.03, "V": 0.72, "Sc": 0.01}, "threshold_shift_V": -0.447, "largest_force_left_eV_per_angstrom": 0.085, "dopants": {"Sc": {"effective_coordination_number": 4.9, "oxygen_bond_angstrom": 2.091, "share_of_its_oxygens_on_Si": 0.4, "share_of_its_oxygens_on_Hf": 0.65}, "V": {"effective_coordination_number": 4.2, "oxygen_bond_angstrom": 1.743, "share_of_its_oxygens_on_Si": 0.22, "share_of_its_oxygens_on_Hf": 0.67}}, "Si_O_Si_bridges": 42, "oxygens_on_one_Si": 12, "O_O_bonds": 0}, "structure_from_the_learned_potentials": {"cell_angstrom": [10.5, 10.5, 29.0], "elements": "O Si O O O O O O O O O O O Si Si Si O O Si Si O O O O Si Si O Si Si O Si O Si O O O O Si O Si Si O O O Si O O O O O Si O O O O O O O Si O Si O Si O O Si Si Si Si O O O O Hf O O O Hf O O O Hf O O Hf O O Hf Hf O O Hf O O O O Hf O O O O Hf Hf O Hf O Hf Hf O Hf O O O Hf O O Hf O O Hf O O O Hf Hf O Hf O O O O Hf Hf O O Hf O O O O O Hf O O V O Sc O O O Sc O V V O O O O O O O O O Sc O O V Sc", "tags": "100110001110111100110010000011100110110001111101011010011110000111001100121121222111221122211111122121222221211212221121221121112212211221112221111111111111111111111111", "positions_angstrom": [[9.492, 8.422, 9.995], [8.002, 7.991, 5.898], [7.133, 3.147, 7.269], [7.794, 6.63, 9.342], [1.332, 6.517, 10.267], [8.863, 3.274, 5.362], [6.727, 7.056, 5.512], [1.797, 2.548, 8.348], [1.141, 8.474, 11.821], [9.709, 4.724, 17.938], [9.848, 6.745, 15.36], [3.029, 1.208, 6.434], [9.62, 10.108, 11.817], [5.184, 10.435, 11.835], [4.281, 4.21, 14.16], [5.373, 9.633, 14.548], [7.755, 9.486, 5.237], [6.931, 1.698, 5.012], [4.188, 5.392, 11.275], [2.171, 2.89, 15.596], [6.109, 5.636, 7.644], [7.339, 0.576, 7.373], [0.545, 4.219, 9.516], [2.779, 5.827, 8.25], [5.842, 5.8, 6.057], [6.678, 1.872, 8.14], [9.803, 2.257, 7.817], [6.895, 0.259, 5.814], [4.458, 8.96, 9.346], [2.989, 8.64, 9.942], [2.261, 7.637, 10.959], [10.271, 7.116, 8.029], [10.006, 3.238, 6.499], [0.841, 1.266, 12.743], [4.566, 4.619, 12.632], [5.298, 10.439, 5.816], [5.532, 5.52, 10.349], [7.266, 2.234, 11.363], [10.113, 4.796, 6.944], [2.876, 5.554, 6.65], [8.895, 7.682, 8.688], [7.08, 2.229, 9.712], [7.326, 4.64, 15.144], [5.397, 9.796, 10.363], [9.986, 8.587, 11.532], [7.124, 3.486, 12.49], [8.03, 8.326, 7.483], [3.052, 4.543, 10.477], [1.516, 6.285, 6.065], [3.61, 0.149, 12.056], [10.18, 1.113, 11.664], [4.183, 9.732, 7.982], [6.098, 1.272, 11.9], [0.881, 2.665, 5.849], [4.234, 6.1, 5.927], [8.8, 1.948, 11.731], [3.49, 6.834, 11.706], [5.842, 9.48, 13.002], [1.885, 5.185, 9.534], [3.01, 3.944, 6.457], [10.464, 6.344, 6.606], [6.355, 4.455, 5.242], [4.367, 0.51, 7.02], [3.481, 2.809, 16.585], [0.229, 1.532, 10.183], [6.209, 6.341, 9.099], [2.219, 2.569, 6.768], [7.271, 3.165, 5.656], [0.368, 2.637, 9.049], [5.313, 7.663, 8.978], [9.401, 7.14, 5.599], [5.075, 1.674, 7.922], [4.814, 8.154, 15.012], [9.086, 10.156, 23.56], [3.789, 7.386, 20.127], [6.067, 9.678, 19.085], [5.586, 8.693, 22.166], [9.14, 5.707, 19.82], [2.086, 0.916, 21.98], [2.087, 3.441, 22.168], [7.337, 0.95, 23.935], [0.06, 8.56, 18.805], [0.905, 3.687, 16.184], [2.053, 9.285, 18.59], [7.335, 7.574, 22.456], [3.834, 6.201, 23.927], [7.991, 1.974, 14.965], [5.512, 0.963, 19.86], [2.086, 10.158, 23.561], [3.837, 9.009, 23.987], [9.084, 0.91, 21.977], [2.057, 5.894, 19.831], [7.34, 1.759, 20.338], [0.263, 2.106, 20.254], [7.329, 7.328, 14.862], [2.184, 4.415, 18.344], [0.445, 5.661, 16.611], [3.836, 0.95, 23.931], [2.086, 8.691, 22.169], [1.121, 6.822, 18.08], [5.587, 6.167, 21.975], [4.053, 3.543, 18.494], [3.836, 2.326, 22.46], [9.086, 3.436, 22.171], [5.586, 4.91, 23.556], [7.333, 3.76, 23.986], [3.835, 7.577, 22.458], [1.853, 10.394, 16.807], [7.335, 9.008, 23.983], [4.217, 8.768, 18.68], [3.864, 10.168, 20.131], [0.337, 3.757, 23.986], [3.464, 7.47, 17.153], [5.587, 10.159, 23.56], [9.088, 8.688, 22.168], [0.333, 6.198, 23.936], [9.123, 0.916, 19.831], [5.452, 1.996, 18.118], [9.09, 6.16, 21.975], [2.051, 0.556, 19.921], [2.08, 6.165, 21.977], [3.837, 3.76, 23.986], [0.411, 4.721, 20.163], [8.504, 0.185, 16.213], [0.336, 7.571, 22.461], [2.035, 6.296, 15.292], [5.753, 5.912, 19.763], [2.198, 9.017, 15.19], [0.337, 9.007, 23.988], [7.336, 6.201, 23.927], [0.299, 10.103, 20.138], [2.086, 4.909, 23.559], [7.335, 2.323, 22.461], [8.597, 9.469, 19.515], [3.791, 2.189, 20.184], [0.336, 2.322, 22.46], [5.586, 3.443, 22.166], [0.357, 7.298, 20.385], [7.237, 7.371, 20.325], [10.429, 9.766, 17.039], [5.589, 0.917, 21.979], [9.086, 4.908, 23.56], [0.334, 0.948, 23.932], [8.89, 1.292, 17.853], [8.85, 7.761, 14.38], [7.763, 9.058, 17.141], [2.328, 0.22, 13.501], [4.17, 0.251, 14.608], [3.906, 10.312, 17.233], [9.112, 9.412, 14.712], [4.92, 1.277, 16.279], [1.777, 1.324, 15.31], [3.13, 7.56, 15.535], [7.475, 8.41, 18.682], [2.791, 3.57, 14.249], [5.923, 7.352, 18.136], [5.354, 2.972, 14.592], [1.675, 1.468, 18.148], [8.925, 7.212, 18.408], [4.569, 5.465, 15.137], [5.415, 4.896, 17.864], [3.972, 4.882, 20.052], [9.222, 7.629, 12.617], [0.52, 3.296, 18.572], [6.435, 10.422, 15.552], [7.396, 4.807, 19.892], [7.112, 3.251, 14.267], [6.044, 6.086, 16.241]]}, "structure_after_r2SCAN": {"cell_angstrom": [10.5, 10.5, 29.0], "elements": "O Si O O O O O O O O O O O Si Si Si O O Si Si O O O O Si Si O Si Si O Si O Si O O O O Si O Si Si O O O Si O O O O O Si O O O O O O O Si O Si O Si O O Si Si Si Si O O O O Hf O O O Hf O O O Hf O O Hf O O Hf Hf O O Hf O O O O Hf O O O O Hf Hf O Hf O Hf Hf O Hf O O O Hf O O Hf O O Hf O O O Hf Hf O Hf O O O O Hf Hf O O Hf O O O O O Hf O O V O Sc O O O Sc O V V O O O O O O O O O Sc O O V Sc", "tags": "100110001110111100110010000011100110110001111101011010011110000111001100121121222111221122211111122121222221211212221121221121112212211221112221111111111111111111111111", "positions_angstrom": [[9.475, 8.479, 9.966], [8.002, 7.991, 5.898], [7.133, 3.147, 7.269], [7.813, 6.62, 9.341], [1.315, 6.532, 10.244], [8.863, 3.274, 5.362], [6.727, 7.056, 5.512], [1.797, 2.548, 8.348], [1.114, 8.481, 11.788], [9.42, 5.08, 17.728], [9.646, 7.135, 15.324], [3.029, 1.208, 6.434], [9.687, 10.172, 11.802], [5.017, 10.617, 11.756], [4.131, 4.406, 14.078], [5.156, 9.933, 14.477], [7.755, 9.486, 5.237], [6.931, 1.698, 5.012], [4.181, 5.448, 11.223], [1.901, 3.197, 15.363], [6.109, 5.636, 7.644], [7.339, 0.576, 7.373], [0.542, 4.245, 9.492], [2.779, 5.827, 8.25], [5.842, 5.8, 6.057], [6.678, 1.872, 8.14], [9.803, 2.257, 7.817], [6.895, 0.259, 5.814], [4.46, 8.981, 9.347], [2.979, 8.64, 9.9], [2.236, 7.66, 10.925], [10.271, 7.116, 8.029], [10.006, 3.238, 6.499], [0.7, 1.546, 12.701], [4.591, 4.716, 12.579], [5.298, 10.439, 5.816], [5.52, 5.541, 10.301], [7.141, 2.337, 11.333], [10.113, 4.796, 6.944], [2.876, 5.554, 6.65], [8.895, 7.682, 8.688], [7.063, 2.272, 9.686], [7.126, 4.908, 15.016], [5.339, 9.888, 10.351], [9.973, 8.644, 11.5], [7.054, 3.648, 12.387], [8.03, 8.326, 7.483], [3.04, 4.566, 10.47], [1.516, 6.285, 6.065], [3.431, 0.269, 11.909], [10.066, 1.222, 11.647], [4.183, 9.732, 7.982], [5.854, 1.505, 11.818], [0.881, 2.665, 5.849], [4.234, 6.1, 5.927], [8.618, 1.911, 11.768], [3.475, 6.876, 11.668], [5.684, 9.726, 12.964], [1.879, 5.202, 9.526], [3.01, 3.944, 6.457], [10.464, 6.344, 6.606], [6.355, 4.455, 5.242], [4.367, 0.51, 7.02], [3.183, 3.17, 16.389], [0.11, 1.608, 10.17], [6.224, 6.366, 9.084], [2.219, 2.569, 6.768], [7.271, 3.165, 5.656], [0.356, 2.672, 9.031], [5.367, 7.717, 8.992], [9.401, 7.14, 5.599], [5.075, 1.674, 7.922], [4.577, 8.458, 14.946], [8.701, 10.556, 23.368], [3.42, 7.764, 19.954], [5.709, 10.081, 18.863], [5.2, 9.093, 21.974], [8.832, 6.056, 19.64], [1.701, 1.316, 21.788], [1.701, 3.841, 21.976], [6.951, 1.35, 23.744], [-0.304, 8.926, 18.632], [0.62, 4.003, 15.888], [1.7, 9.663, 18.444], [6.95, 7.974, 22.264], [3.449, 6.6, 23.736], [7.847, 2.252, 14.865], [5.142, 1.343, 19.679], [1.701, 10.558, 23.369], [3.452, 9.408, 23.796], [8.699, 1.31, 21.785], [1.696, 6.259, 19.643], [6.966, 2.131, 20.145], [-0.092, 2.469, 20.067], [7.094, 7.553, 14.721], [1.794, 4.819, 18.067], [0.267, 5.955, 16.473], [3.451, 1.35, 23.739], [1.701, 9.091, 21.977], [0.79, 7.204, 17.935], [5.201, 6.567, 21.783], [3.68, 3.92, 18.291], [3.45, 2.725, 22.269], [8.7, 3.836, 21.98], [5.201, 5.309, 23.365], [6.948, 4.16, 23.794], [3.449, 7.976, 22.266], [1.541, 10.735, 16.645], [6.95, 9.408, 23.791], [3.866, 9.15, 18.522], [3.507, 10.549, 19.964], [-0.048, 4.157, 23.794], [3.082, 7.854, 17.006], [5.202, 10.559, 23.368], [8.702, 9.087, 21.976], [-0.052, 6.598, 23.744], [8.754, 1.279, 19.662], [5.097, 2.394, 17.957], [8.704, 6.56, 21.783], [1.685, 0.925, 19.748], [1.695, 6.564, 21.786], [3.451, 4.159, 23.794], [0.081, 5.059, 19.974], [8.273, 0.488, 16.084], [-0.05, 7.971, 22.27], [1.83, 6.607, 15.104], [5.382, 6.29, 19.586], [1.92, 9.355, 15.001], [-0.049, 9.407, 23.796], [6.95, 6.601, 23.736], [-0.072, 10.468, 19.957], [1.7, 5.308, 23.367], [6.95, 2.723, 22.27], [8.228, 9.854, 19.319], [3.403, 2.577, 19.985], [-0.049, 2.722, 22.268], [5.2, 3.842, 21.974], [-0.038, 7.653, 20.201], [6.804, 7.808, 20.141], [10.11, 10.098, 16.845], [5.203, 1.316, 21.787], [8.701, 5.308, 23.368], [-0.052, 1.348, 23.74], [8.67, 1.681, 17.687], [8.622, 8.029, 14.277], [7.46, 9.364, 16.963], [2.174, 0.448, 13.378], [3.955, 0.548, 14.463], [3.571, 10.668, 17.067], [8.801, 9.7, 14.543], [4.644, 1.628, 16.142], [1.545, 1.62, 15.147], [2.854, 7.911, 15.379], [7.102, 8.757, 18.508], [2.619, 3.811, 14.029], [5.563, 7.722, 17.942], [5.203, 3.181, 14.548], [1.351, 1.829, 17.952], [8.554, 7.565, 18.268], [4.36, 5.694, 15.015], [5.088, 5.253, 17.715], [3.58, 5.259, 19.844], [9.131, 7.746, 12.573], [0.144, 3.593, 18.356], [6.175, 10.772, 15.469], [7.049, 5.23, 19.734], [6.957, 3.5, 14.164], [5.819, 6.389, 16.075]]}, "run_times": ["melt and quench of 2 cells with the learned potential PET-MAD, 64 runs (168 atoms): 1,994 to 5,073 s each on 4 vCPUs (AMD EPYC, Intel Xeon).", "r²SCAN relaxation, 128 runs (168 atoms): 128 to 999 s each on 16 vCPUs (AMD EPYC, Intel Xeon).", "HSE06 single point, 4 runs (168 atoms): 721 to 1,553 s each on 16 vCPUs (AMD EPYC, Intel Xeon)."]}